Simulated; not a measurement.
{"formula": "RbSc(SeO3)2", "space_group": "P6_3mc", "property": "each d shell's own U and V, and the gap and moments with them", "method": {"name": "linear response for U and V in r²SCAN, starting from the crystal as relaxed in r²SCAN", "program": "dft", "settings": {"element": "Sc"}, "run_in": "r²SCAN+U+V", "as_run": ["The DFT code calculated U and V by linear response in r²SCAN, without spin and with no atom moved, and repeated that until they were self-consistent."], "by_quantity": ["band gap: r²SCAN with its own U and V"], "in_general": "U, the repulsion within a d shell, and V, that with the ligands' p shells, come from their occupations' response to shifted levels, self-consistently in r²SCAN, on the ground state's structure and magnetic order. A U belongs to its functional and orbitals, here the 2+ ions'. Gaps missed measured ones by 0.4 eV on average in chlorides, bromides and chalcogenides, and 1 in oxides. MnF₂'s is over 3 eV too narrow. The DFT code calculates the states, their responses and each U and V. Our own scripts take means, gaps and orbitals' shares from its outputs, and the middle of any V that it gives only as a range.", "caveats": ["U and V are calculated, but the orbitals on which they act were chosen here partly for giving gaps nearer to some measured ones, perhaps including this crystal's."]}, "notes": ["The DFT code calculated U and V by linear response in r²SCAN, without spin and with no atom moved, and repeated that until they were self-consistent."], "structure": {"cell": {"a": 5.622, "c": 12.263}, "sites": [["Rb", "2b", "1/3", "2/3", 0], ["Sc", "2b", "1/3", "2/3", 0.3092], ["Se", "2a", 0, 0, 0.3441], ["Se", "2b", "1/3", "2/3", 0.6527], ["O", "6c", 0.1559, 0.8441, 0.4084], ["O", "6c", 0.4904, 0.5096, 0.7119]], "relaxed_in": "r²SCAN", "starting_structure": "a measured one from the Crystallography Open Database"}, "values": {"mean_U_by_linear_response_in_r²SCAN_in_eV": 5.22, "mean_V_to_the_ligands_by_linear_response_in_r²SCAN_in_eV": 1.4, "band_gap_by_r²SCAN+U+V_in_eV": 5.31, "band_gap_by_r²SCAN+U_with_its_own_U_and_no_V_in_eV": 5.29, "largest_moment_of_an_atom_by_r²SCAN+U+V_in_μB": 0}, "notes_on_the_results": {"notes": ["U: Sc 5.22 eV. V: Sc–O 1.56 eV at 2.09 Å and 1.24 eV at 2.11 Å.", "Raising the d levels of one Sc atom drives electrons out of its shell at 0.153 per eV with the potential held, and at 0.0934 once the other electrons have responded. U is roughly the difference of those two rates' reciprocals.", "Occupations of the natural d orbitals, out of 1: Sc, 1.00 electrons, 0.16 × 2, 0.06 × 3 of each spin.", "Band gap: U and V give 5.31 eV, the same U alone gives 5.29 eV, and plain r²SCAN gives 4.71 eV.", "Within 0.3 eV of the k-mesh's band edges, the valence band is 81% O p and 8% Se p, and the conduction band 46% Se p, 17% O p, 14% Sc d and 23% other orbitals. Here d is counted on the 2+ ions' orbitals, and the other orbitals are all the rest, such as s bands and the other cations' empty shells."]}, "run_times": {"this_calculation": ["r²SCAN+U+V self-consistent Hubbard parameters by DFPT with ground states and bands (20 atoms, 4 k-points, 9-point q-mesh): 2.2 min on 16 vCPUs (AMD EPYC)."]}}